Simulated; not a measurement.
{"property": "capture of carriers at a defect's level", "host": "SiGe, ordered as zinc blende (the real alloy is random)", "formula": "SiGe", "space_group": "F-43m", "defect": "C on a site of Si next to a vacancy of Ge", "symbol": "C_Si–v_Ge", "level": "(0/-1)", "series": ["Capture at the levels of C_Si–v_Ge in SiGe, ordered as zinc blende (the real alloy is random)", "Capture at the (0/-1) level of C_Si in SiGe, ordered as zinc blende (the real alloy is random), alone and with a neighbouring defect", "Capture at the (0/-1) level of v_Ge in SiGe, ordered as zinc blende (the real alloy is random), alone and with a neighbouring defect"], "method": "Every value is calculated by DFT, and not measured, in our plane-wave PAW DFT code. Each is under its method's name: the screened hybrid HSE06; DD-r²SCAN, which is r²SCAN with a share of 1/ε∞ = 0.081 of unscreened exact exchange; the middle-range hybrid HISS; or plain r²SCAN, whose gap is too narrow. The cell has 216 sites, on r²SCAN's lattice, with a shifted 2×2×2 k-mesh and smooth cutoffs centred on 390 eV (HSE06, DD-r²SCAN, HISS and r²SCAN). The defect's runs and the band edges take large frozen cores for Ge. Each charge's start came from a search of many sites, shapes and spins in r²SCAN and HSE06, on an earlier build. HSE06 relaxed those starts. To find two states that a downhill path joins, one charge's structure is then given the other charge and relaxed. Each method relaxed both states at those spins, and followed each along the line through the minima, with closed shells kept unpolarised. Lower electronic states were searched for at both minima's structures, and not at the other points. The points take a looser SCF tolerance than the default, which moved a test's energy by under 0.2 meV. Where the carrier leaves its orbital on the defect, the difference of the two curves is extended as a straight line. Levels have Kumagai and Oba's correction (Phys. Rev. B 89, 195205), and count from that method's own band edges. Cross-sections follow Alkauskas, Yan and Van de Walle (Phys. Rev. B 90, 075202), on each method's anharmonic curves. All take HSE06's electron–phonon coupling with the bands within 26 meV of the edge, uncorrected for the cell's charge, and a point charge's Sommerfeld factor at HSE06's harmonic mean mass. That analysis is by our own code. There is no spin–orbit coupling, dispersion term, vibrational entropy or narrowing of the gap by vibrations.", "lab_check": {"result": "This kind missed most of the marks that were set before it was compared with measurements. Only its levels passed. The figures are HSE06's, mostly for Si, Ge and GaN, and no gate oxide or silicon nitride was checked.", "levels": "Passed in HSE06 and DD-r²SCAN, and missed in the other two. 55 of 57 were found, and missed by 0.13 eV on average (10% of the gap), and by up to 0.67. DD-r²SCAN's missed by 0.13, HISS's by 0.18 and r²SCAN's by 0.28. Differences within a host missed by 0.14 eV, which is 90% of their mean size, though those over 0.2 eV had the right sign in 93% of pairs. The only three in oxides (Ga₂O₃ and ZnO) were all about 0.4 eV too shallow (34 to 71% of their depth). HSE06's gaps of GaN and AlN are 8% too narrow, and the other hybrids' 5 to 16% too wide. Oxides' gaps may be further off.", "relaxation_energies": "Missed. 20 were too large by 0.17 eV on average (53% of the measured mean), as an offset and not a factor, and the other hybrids' were larger still. In GaN about 0.07 eV of that comes from how the measured ones are defined. Changes within a host were good to 28%, and those over 0.1 eV had the right sign in 96% of pairs. Ten phonon energies were 37% too low, largely as they leave out the ions beyond the cell.", "light": "Missed. All 16 energies were too low, by 0.45 eV on average (17%; DD-r²SCAN's missed by 12% and HISS's by 11%) and by up to 1.3 in ZnO, though changes over 0.2 eV within a host all had the right sign. Ten widths in GaN were within 11% on average, but their order was unreliable.", "cross_sections": "Missed badly. 30 of 44 got a value. The 16 that release under three times their relaxation energy were off by a median factor of 10, and by up to 10⁵. The other 14 were off by a median factor of about 6,000, and by up to 10¹⁰ or more, nearly all too low, as were all 7 at attractive centres.", "barriers": "Missed. The cross-sections' own had a value for only 11, which missed by 0.02 eV on average, or as much as their size. Of the 16 classical barriers on the curves, 8 were under 0.1 eV, and the rest were 0.12 to 2.3 eV. So a high barrier or a small cross-section here doesn't show that the real capture is slow."}, "known_error": "A random sample, of 69 levels of 25 defects, was repeated in HSE06 in a cell about twice as large, at one k-point. In gaps over 2 eV the levels moved by 0.3% of the gap on average, the relaxation energies by 1.5% of their mean and the barriers by 5% of theirs. In narrower gaps those were 1.3%, 7% and 27%, the last mostly in a few cases. Cross-sections typically moved under twofold, but at worst by over 10⁵ (in Ge). By the later, fuller set of those repeats, about one in nine distances between the minima, and one in seven Huang–Rhys factors, moved by 10% or more. Searching 26 crossings in all coordinates changed their barriers by about 20% of their mean, and lowered 5 by over 0.1 eV. In a small cell, VASP's HSE06 repeated 172 sums of the two relaxation energies to 0.3% of their mean in the wider gaps, and to 0.5% in the narrower. In one more it ended in another electronic state, and was 55% higher. A barrier that rests on an extended curve is rough. Searching 61 defects again, with three times the random moves, found a lower state at 7 of their 183 stable charges (4%).", "definitions": "Q is the mass-weighted distance along the straight line from the higher charge's minimum (x = 0) to the lower's (x = 1). A charge's relaxation energy is its energy at the other's structure above its own minimum. Its phonon energy is from the cell's curvature along Q about that minimum, and its Huang–Rhys factor counts the phonons in its relaxation. A barrier on the curves is the least classical energy at which the two states meet, with the carrier at its band's edge. Tunnelling or a crossing off the line can make a real activation energy far lower, and a repulsive centre's field adds to it. Marcus's is (released − λ)²/4λ, for the mean relaxation energy λ, where the two are within twofold. A capture is inverted if it releases more than the final charge's relaxation energy. Light's energies are vertical ones, between the level and that band's edge. They're given where they lie in the gap and both charges keep the carrier on the defect, and don't show that it glows. A width is at half height, for a Gaussian. It takes one vibration along the line for all those in the cell, and so is narrower than they would give wherever soft and stiff ones both take part. A cross-section is for direct capture by many phonons alone, into one final structure, and is the coefficient over √(3kT/m), with the density-of-states mass. It leaves out capture through excited or hydrogen-like states, other vibrations, Auger capture and light, so a real one can be far larger. The carrier is taken to be in its band, though many oxides trap holes by themselves. A host's atom between the sites, with an empty site beside it, has sometimes just swung aside by about 1 Å, with its bonds whole. A small v is a vacancy.", "notes_with_values_in_HSE06_unless_they_name_another_method": ["Some of these results are doubtful; see the notes after them."], "band_gap_eV": {"HSE06": 1.09, "DD-r²SCAN": 1.1, "HISS": 1.35, "r²SCAN": 0.77}, "level_above_valence_band_eV": {"HSE06": 0.42, "DD-r²SCAN": 0.46, "HISS": 0.78, "r²SCAN": 0.25}, "distance_between_the_minima_u½Å": {"HSE06": 5.49, "DD-r²SCAN": 5.41, "HISS": 5.54, "r²SCAN": 5.25}, "longest_move_of_an_atom_Å": {"HSE06": 0.51, "DD-r²SCAN": 0.52, "HISS": 0.51, "r²SCAN": 0.52}, "states": [{"charge": 0, "net_spin_μB": 0, "structure_in_HSE06": "One C lies 0.55 Å from a 4-fold site of Si, with 3 Ge at 2.00 Å. A 4-fold site of Ge is empty, 2.95 Å from the C.", "relaxation_is_a_rough_one_from_an_extended_curve_in": "r²SCAN", "relaxation_energy_eV": {"HSE06": 0.21, "DD-r²SCAN": 0.23, "HISS": 0.4, "r²SCAN": 0.2}, "phonon_energy_meV": {"HSE06": 13, "DD-r²SCAN": 13, "HISS": 15, "r²SCAN": 12}, "Huang_Rhys_factor": {"HSE06": 16.0, "DD-r²SCAN": 18.0, "HISS": 27.0, "r²SCAN": 17.0}}, {"charge": -1, "net_spin_μB": 1, "structure_in_HSE06": "One C lies 0.55 Å from a 4-fold site of Si, with 3 Ge at 2.00 Å. A 4-fold site of Ge is empty, 2.95 Å from the C.", "relaxation_is_a_rough_one_from_an_extended_curve_in": "DD-r²SCAN, HISS and r²SCAN", "relaxation_energy_eV": {"DD-r²SCAN": 0.31, "HISS": 0.41, "r²SCAN": 0.3}, "phonon_energy_meV": {"HSE06": 16, "DD-r²SCAN": 15, "HISS": 15, "r²SCAN": 15}, "Huang_Rhys_factor": {"HSE06": 21.0, "DD-r²SCAN": 21.0, "HISS": 28.0, "r²SCAN": 20.0}}], "electron_capture": {"reaction": "C_Si–v_Ge(0) + e⁻ → C_Si–v_Ge(-1)", "centre": "neutral", "energy_released_eV": {"HSE06": 0.67, "DD-r²SCAN": 0.64, "HISS": 0.57, "r²SCAN": 0.52}, "barrier_rests_on_an_extended_curve_in": "HSE06, HISS and r²SCAN", "barrier_on_the_curves_eV": {"HSE06": 0.18, "DD-r²SCAN": "not found, as the level stops moving", "HISS": "0.0 to 0.1, by whether the extension is straight or follows the carrier's eigenvalue, whose 0.1 is usually the nearer", "r²SCAN": 0.11}, "Marcus's_barrier_eV": {"HSE06": 0.14, "DD-r²SCAN": 0.12, "HISS": 0.02, "r²SCAN": 0.07}, "emitted_light_eV": {"HSE06": 0.33}, "absorbed_light_that_frees_the_carrier_eV": {"HSE06": 0.87, "DD-r²SCAN": 0.87, "HISS": 0.98}, "direct_multiphonon_cross_section_at_300_K_cm²": {"HSE06": 4.1e-17, "r²SCAN": 3.6e-16}, "in_HSE06": {"coupling_eV_per_u½Å": 0.0058, "coupling_taken_at": "C_Si–v_Ge(-1)", "Sommerfeld_factor_at_300_K": 1.0, "coefficient_at_300_K_cm³_per_s": 8.2e-10, "cross_section_cm²": {"150 K": 1.6e-18, "450 K": 1.7e-16}, "its_activation_energy_near_300_K_eV": 0.11}}, "hole_capture": {"reaction": "C_Si–v_Ge(-1) + h⁺ → C_Si–v_Ge(0)", "centre": "attractive", "energy_released_eV": {"HSE06": 0.42, "DD-r²SCAN": 0.46, "HISS": 0.78, "r²SCAN": 0.25}, "barrier_rests_on_an_extended_curve_in": "HSE06, DD-r²SCAN, HISS and r²SCAN", "barrier_on_the_curves_eV": {"HSE06": "0.3 to 1.6, by where the extension begins", "DD-r²SCAN": "0.3 to 1.4, by where the extension begins", "HISS": "0.4 to 1.9, by where the extension begins", "r²SCAN": "0.0 to 0.1, by where the extension begins"}, "Marcus's_barrier_eV": {"HSE06": 0.02, "DD-r²SCAN": 0.03, "HISS": 0.08, "r²SCAN": 0.0}, "emitted_light_eV": {"HSE06": 0.22, "DD-r²SCAN": 0.23, "HISS": 0.38}, "its_width_at_0_K_eV": {"HSE06": 0.04, "DD-r²SCAN": 0.05, "HISS": 0.07}, "absorbed_light_that_frees_the_carrier_eV": {"HSE06": 0.77}, "no_cross_section": "The curves give none."}, "agreement_between_methods": {"the_level_lies": {"in the gap's lower half": "HSE06, DD-r²SCAN and r²SCAN", "in the gap's upper half": "HISS"}, "the_electron's_capture_is": {"inverted": "HSE06, DD-r²SCAN, HISS and r²SCAN"}, "the_hole's_capture_is": {"inverted": "HSE06, DD-r²SCAN, HISS and r²SCAN"}, "range_of_λ_among_the_hybrids_as_percent_of_its_mean": 42}, "atoms_in_HSE06": {"orbital_that_takes_the_carrier": "By Löwdin's projections at x = 0.4 and one k-point, which can make like atoms differ, it has 37% on Si3 (mostly p) and 9% on Si1 (mostly p), and 16% on the half of the atoms that is furthest from the defect.", "bonds_and_near_distances_that_change_most_Å_from_0_to_-1": ["Si2–Si3 3.641 → 2.740", "Si2–C1 4.191 → 3.973", "Ge5–Si2 2.430 → 2.630", "Si3–C1 4.399 → 4.241", "Ge7–Si3 2.393 → 2.517", "Ge4–Si2 2.553 → 2.630", "Ge5–Si4 2.427 → 2.485", "Ge7–Si5 2.413 → 2.469", "Si2–Ge6 2.420 → 2.470"], "shortest_distances_between_a_vacancy's_neighbours_Å": ["Si–Si 2.88 → 2.74 (3.92 in the perfect crystal)", "Si–Si 3.64 → 2.74 (3.92 in the perfect crystal)", "Si–Si 3.64 → 3.56 (3.92 in the perfect crystal)", "Si–C 4.19 → 3.97 (3.92 in the perfect crystal)", "Si–C 4.19 → 4.24 (3.92 in the perfect crystal)", "Si–C 4.40 → 4.24 (3.92 in the perfect crystal)"], "columns": "atom | place at x = 0, in Å from the defect's middle | move to x = 1, in Å | moments at x = 0 and 1, in μB", "nearest_atoms": ["C1 | 0.85 -0.85 -0.85 | 0.01 0.00 0.00 | -0.57 0.57", "Si1 | -1.90 2.23 -0.14 | -0.03 0.06 -0.09 | 0.03 0.00", "Si2 | 0.14 2.23 1.90 | -0.35 -0.37 -0.04 | 0.03 0.01", "Ge1 | 1.81 -1.82 0.60 | 0.00 0.01 0.01 | -0.03 0.03", "Ge2 | -0.60 -1.82 -1.81 | 0.01 0.01 -0.01 | -0.03 0.03", "Ge3 | 1.81 0.61 -1.81 | 0.00 0.01 -0.01 | -0.03 0.03", "Si3 | -2.25 -0.49 2.25 | 0.32 0.26 0.04 | 0.45 0.00", "Ge4 | 1.70 0.88 3.40 | -0.03 -0.01 0.02 | 0.00 0.00", "Ge5 | 1.84 3.59 0.82 | -0.18 -0.17 0.05 | 0.02 0.00", "Ge6 | -0.91 3.63 3.57 | -0.04 -0.10 -0.05 | 0.00 0.01", "Ge7 | -3.59 -1.91 0.87 | 0.18 0.18 0.05 | 0.04 0.00", "Si4 | 3.26 4.98 2.22 | -0.08 -0.09 -0.04 | 0.01 0.00", "Si5 | -5.00 -3.31 2.24 | 0.10 0.10 -0.01 | 0.03 0.00"]}, "curves_in_HSE06": {"columns": "x | Q in u½Å | the cell's energy in eV above its own minimum, of C_Si–v_Ge(0) | of C_Si–v_Ge(-1). Brackets mark a point that the curve leaves out, as one charge's electrons are changing their state there or before it, and a dash one that wasn't obtained.", "points": ["-1.72 | -9.44 | 2.597 | (3.041)", "-1.29 | -7.06 | 1.406 | (1.842)", "-0.88 | -4.82 | 0.618 | (1.039)", "-0.53 | -2.94 | 0.214 | (0.620)", "0.00 | 0.00 | 0.000 | (0.342)", "0.20 | 1.10 | 0.020 | 0.263", "0.40 | 2.20 | 0.069 | 0.175", "0.60 | 3.29 | 0.122 | 0.093", "0.80 | 4.39 | 0.165 | 0.028", "1.00 | 5.49 | 0.207 | 0.000", "1.47 | 8.05 | (0.627) | 0.350", "1.58 | 8.68 | (0.914) | 0.630", "1.77 | 9.75 | (1.765) | 1.475", "1.93 | 10.62 | (2.986) | 2.694"]}, "host_crystal": {"primitive_cell_Å": ["2.7734 -2.7734 0.0000", "-2.7734 0.0000 -2.7734", "2.7734 2.7734 0.0000"], "supercell_matrix": [[3, 6, 3], [3, 0, 3], [3, 0, -3]], "nearest_image_Å": 16.6, "means_over_directions_in_HSE06": {"optical_permittivity": 12.37, "static_permittivity": 12.4}, "masses_of_one_band_and_valley_in_HSE06": {"electron": {"density_of_states": 0.33, "harmonic_mean": 0.26}, "hole": {"density_of_states": 0.46, "harmonic_mean": 0.16}}}, "notes_on_the_results": {"notes_with_values_in_HSE06_unless_they_name_another_method": ["The search for starts, in HSE06 or r²SCAN, met a state well under its own lowest C_Si–v_Ge(0), at this charge or another, in which the host had rearranged further or another defect had formed. That state wasn't taken as a start.", "In the search for starts C_Si–v_Ge(0) had another spin within 0.1 eV, so its spin is undecided.", "In r²SCAN the search's lowest C_Si–v_Ge(0) had a net spin of 2 μB, but that method's values here are at HSE06's spin.", "C_Si–v_Ge(0) has opposed moments, and may be a broken-symmetry stand-in for its true spin state.", "The search for starts, in HSE06 or r²SCAN, met a state well under its own lowest C_Si–v_Ge(-1), at this charge or another, in which the host had rearranged further or another defect had formed. That state wasn't taken as a start.", "In HSE06 and HISS C_Si–v_Ge(-1) changes its electronic state on the way to the conduction band, probably as its remaining hole hops to the carrier's atom. Its curve is extended from before that change.", "In DD-r²SCAN the level stops moving along the line before it reaches the conduction band. An excited state, which an extended curve may follow, or other motions could still take it there, so this doesn't show that electrons are captured slowly.", "In DD-r²SCAN and HISS the carrier changes its orbital on the defect between the minima. The curves keep to one orbital, so barriers beyond that change are less sure.", "In r²SCAN the curves leave out one or more points at or between the minima, from where the energy or slope breaks from their trend, so barriers beyond that are less sure."]}, "run_times": ["HSE06 relaxation and search for lower electronic states in our DFT code, 3 runs (215 atoms): 45 to 124 s each on one H100.", "HSE06 in our DFT code: both charges' relaxations, the points of both curves, and the searches for lower electronic states (215 atoms): 637 s on one H100.", "HSE06 relaxation of the perfect supercell, and band edges in the primitive cell, in our DFT code (216 atoms): 18 s on one H200.", "HSE06 electron–phonon couplings with the band edges in our DFT code (215 atoms): 471 s on one H100.", "DD-r²SCAN in our DFT code: both charges' relaxations, the points of both curves, and the searches for lower electronic states (215 atoms): 848 s on one H100.", "DD-r²SCAN relaxation of the perfect supercell, and band edges in the primitive cell, in our DFT code (216 atoms): 28 s on one H200.", "HISS in our DFT code: both charges' relaxations, the points of both curves, and the searches for lower electronic states (215 atoms): 755 s on one H100.", "HISS relaxation of the perfect supercell, and band edges in the primitive cell, in our DFT code (216 atoms): 36 s on one H200.", "r²SCAN in our DFT code: both charges' relaxations, the points of both curves, and the searches for lower electronic states (215 atoms): 5,078 s on 32 vCPUs (Intel Xeon 6975P-C).", "r²SCAN relaxation of the perfect supercell, and band edges in the primitive cell, in our DFT code (216 atoms): 45 s on 32 vCPUs (AMD EPYC)."]}